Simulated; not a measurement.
{"formula": "NaTl2SbS4", "space_group": "Pmn2_1", "property": "Mössbauer parameters", "of": {"nucleus": "121Sb"}, "method": {"name": "r²SCAN+rVV10", "program": "dft", "known_error": "In our tests its isomer shifts missed 16 measured ones by 0.5 mm/s on average, and its quadrupole couplings missed 83 measured ones of various elements, three of them Sb's, by 10% in the median."}, "notes": ["The parameters are for atoms at rest. Velocities are for the γ ray of 37.13 keV. The coupling is eQVzz, for the ground level's tabulated quadrupole moment Q of −543 mb (Stone, IAEA, INDC(NDS)-0833, 2021).", "The isomer shift is against InSb, from the density at the nucleus by a straight line that is fitted to the measured shifts of 16 sites. In our tests that line put InSb itself at +0.47 mm/s, and not at zero. How well it ranks similar crystals hasn't been tested.", "Spin–orbit coupling is left out, which can move the gradients at and beside Tl and Sb. In our tests it moved some heavy elements' by next to nothing, and Bi's in Bi₂Se₃ by over half.", "The remaining notes are on the crystal's structure and ground state.", "The gap in r²SCAN+rVV10 is typically 20 to 30% too narrow, by our tests."], "values": {"sites": {"Sb": {"isomer_shift_mm_per_s": 2.6, "quadrupole_coupling_mm_per_s": -1.86, "Vzz_1e21_V_per_m2": 4.25, "asymmetry": 0.36, "Vzz_axis": "at 82° to its shortest bond (to S)"}}}, "structure": {"cell": {"a": 8.314, "b": 9.365, "c": 6.167}, "sites": [["Na", "2a", 0, 0.1016, 0], ["Tl", "4b", 0.2044, 0.349, 0.4841], ["Sb", "2a", 0, 0.8248, 0.5693], ["S", "2a", 0, 0.066, 0.4767], ["S", "2a", 0, 0.8103, 0.953], ["S", "4b", 0.2358, 0.7044, 0.4664]], "relaxed_in": "r²SCAN+rVV10", "starting_structure": "a calculated one from the Alexandria database"}, "ground_state": {"method": "r²SCAN+rVV10", "program": "dft", "energy_above_hull_meV_per_atom": 64, "magnetic_order": "none"}, "notes_on_the_results": {"notes": ["By Löwdin's projections, Sb's valence shell holds 1.34 s and 2.46 p electrons, of which the p orbital along the axis of Vzz holds 0.81 electrons, and the two across it 0.82 each on average. These counts move charge from anions to cations, so they compare only between sites with like neighbours, and to about 0.03 electron. In our tests an imbalance of under 0.2 electron followed the gradient poorly. In a few test crystals an s electron was worth about −19 mm/s of shift, and a p electron +1."]}, "run_times": {"this_property": ["r²SCAN+rVV10 single point with electric field gradients (16 atoms, 72 k-points): 64 s on 4 vCPUs (Intel Xeon).", "r²SCAN+rVV10 single point (16 atoms, 72 k-points): 98 s on 4 vCPUs (Intel Xeon).", "Together these used 11 vCPU-minutes."]}}